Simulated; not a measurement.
{"subject": "Diffusion of Se along the coincidence interface of Ir(111) with O-terminated α-quartz SiO2(0001)", "series": ["Solutes and the host's own atoms diffusing along the coincidence interface of Ir(111) with O-terminated α-quartz SiO2(0001), in which the moving element changes", "Diffusion of Se along interfaces of Ir (fcc), in which the liner or cap changes"], "method": "Plane-wave PAW r²SCAN, at a cutoff of 570 eV, with no spin–orbit coupling, zero-point energy, tunnelling or entropy. The periodic cell has 146 sites and one defect, 9.8 Å from its images. Its size is fixed, as are the atoms at its second interface, 12.7 Å away through the Ir and 11.2 Å on the other side. The perfect crystal's cell has 108 sites, and meshes that are about as dense. A learned potential proposed the defect's forms and the hops between them, some of several atoms at once, from 4.5 Å into the Ir, where heights are negative, to 1.0 Å beyond the interface. The guest wasn't tried on the sites of the SiO2 or inside that, where it may lie lower. An optimiser of ours then relaxed on r²SCAN's forces the forms that might be lowest, and the forms and saddles of the lowest routes, aiming at 0.03 eV/Å, on 6 k-points and with a Gaussian smearing of 0.25 eV. Those runs had no spin. It passed by those of the host's hops that the potential, corrected by the case's DFT results, put about 0.3 eV or more under their route's top. For some lesser hop it found only a path that stays under the route's top, and no saddle. Hops in which atoms pass from site to site in a ring round the cell were left out. Each relaxed hop was traced from end to end, in steps that move no atom by more than about 1 Å, so a short one may have no points but its ends and its top. No frequencies were calculated. Each energy is a single point on 31 k-points, with a search for lower electronic states, extrapolated from a smearing of 0.15 eV. There the program solves a few k-points and interpolates to the rest, and the search's trials take a coarser mesh. The other methods are such single points on r²SCAN's deciding structures, on 31 k-points, scaled to their own volume of Ir: PBEsol (510 eV, lengths × 0.9959) and RPBE (510 eV, lengths × 1.011). Lengths, charges and moments are r²SCAN's. A route is a chain of hops that carries Se on without end, at least partly along the named direction, and its migration barrier is its highest point over that defect's lowest form. A guest and its vacancy or extra atom travel together, within about half the cell's width, so routes on which they part are left out. Each activation energy counts from the lowest state in its own cell, so where the interface binds the mover it can have a higher one than the crystal and still carry more. An activation energy adds the cost of forming that defect from the lowest state of Se in the same cell, with the host's atoms taken from or given to the perfect crystal.", "known_errors": "In random cases without a gap, a second search, twice as hard and on another potential, changed the easiest direction's value by 0.03 eV on average (2% of the mean value), and by over 0.1 eV in 4 of 32, and the other direction's by 0.02 eV on average (1% of the mean value), and by over 0.1 eV in 3 of 32. In tests, mostly of metals' grain boundaries, a new search in a cell of about twice the area changed the easiest direction's value by 0.15 eV on average (8% of the mean value), and by over 0.1 eV in 7 of 12, and the other direction's by 0.13 eV on average (6% of the mean value), and by over 0.1 eV in 3 of 11. One ordered boundary or interface at 0 K isn't a real one, which is more disordered and has many routes.", "lab_check": "This sort missed its lab check, of activation energies along wires' interfaces. Differences between liners or caps were off by 0.39 eV, or 128% of their measured size. Real liners and caps are often amorphous, and ours are crystals.", "clean_interface": {"method": "r²SCAN", "surface_cells_of_wire_and_partner": [13, 4], "angle_between_their_shortest_lattice_vectors_deg": 13.9, "wire_strain_percent": 0, "partner_principal_strains_percent": [-0.4, -0.4], "wire_thickness_A": 12.7, "partner_thickness_A": 11.1, "wire_atoms_in_a_full_layer": 13, "wire_atoms_added_at_the_interface": 0, "wires_outer_layers": [{"atoms": 13, "spacing_from_the_partners_first_layer_A": 1.86}], "pairs_across_the_interface": {"Ir-O": {"shortest_A": 1.94, "within_2.48_A": {"pairs_per_nm2": 14.4, "mean_A": 2.1}}, "Ir-Si": {"shortest_A": 3.01, "within_3.02_A": {"pairs_per_nm2": 1.2, "mean_A": 3.01}}}, "work_of_parting_one_layer_within_the_wire_J_m2": 5.17, "partner": "Every layer of it has distorted, by 0.25 to 0.74 Å.", "found_by": "learned potentials' searches over translations and the number of the wire's atoms, with the lowest forms relaxed in r²SCAN. The orientation and termination were chosen, and the interface was kept sharp."}, "doubts": ["Some of these results are doubtful; see the notes after them."], "in_the_perfect_crystal": [{"defect": "Se on a site", "searched": {"PET-MAD": {"starts": 5, "forms": 1}, "r²SCAN": {"forms": 1}}, "forms": [{"form": "A", "Se": {"neighbours_A": {"Ir": [2.56, 2.57, 2.58, 2.59, 2.75, 2.76, 2.78, 2.8, 2.94, 2.94, 2.96, 2.97]}, "next_atom_beyond_those_A": 3.57, "Voronoi_volume_A3": 14.7, "from_the_nearest_Ir_site_A": 0.28, "Bader_charge_e": 0.15}, "over_the_lowest_form_eV": {"r²SCAN": 0.0}}], "lowest_form_over_the_lowest_state_of_Se_here_eV": {"r²SCAN": 0.0, "PBEsol": 0.0, "RPBE": 0.0}}, {"defect": "Se in place of Ir, with one Ir vacancy", "searched": {"PET-MAD": {"starts": 20, "forms": 6, "paths": 14}, "r²SCAN": {"forms": 1, "paths": 2}}, "forms": [{"form": "A", "Se": {"neighbours_A": {"Ir": [2.49, 2.49, 2.49, 2.49]}, "next_atom_beyond_those_A": 2.83, "Voronoi_volume_A3": 17.0, "from_the_nearest_Ir_site_A": 0.64, "Bader_charge_e": 0.1}, "emptiest_Ir_site_before_it_was_emptied": {"neighbours_A": {"Ir": [2.72, 2.72, 2.72, 2.72, 2.72, 2.72, 2.72, 2.72, 2.72, 2.72, 2.72, 2.72]}, "next_atom_beyond_those_A": 3.84, "Voronoi_volume_A3": 14.2}, "nearest_atom_to_that_site_now_A": 2.08, "Se_to_that_A": 2.08, "over_the_lowest_form_eV": {"r²SCAN": 0.0}}], "lowest_form_over_the_lowest_state_of_Se_here_eV": {"r²SCAN": 0.75, "PBEsol": 1.11, "RPBE": 0.81}, "main_hops": [{"hop": 1, "between_forms": ["A", "A"], "atoms_that_move_A": [["Se", 1.44]], "Se_at_the_top": {"neighbours_A": {"Ir": [2.4, 2.4, 2.4, 2.4]}, "next_atom_beyond_those_A": 3.06, "Voronoi_volume_A3": 17.7, "Bader_charge_e": 0.08}, "top_over_its_two_ends_eV": {"r²SCAN": [0.25, 0.25]}, "top_over_the_lowest_form_eV": {"r²SCAN": 0.25}}, {"hop": 2, "between_forms": ["A", "A"], "atoms_that_move_A": [["Ir", 2.73]], "Ir_at_the_top": {"neighbours_A": {"Se": [2.34], "Ir": [2.5, 2.53, 2.69, 2.7, 2.7]}, "next_atom_beyond_those_A": 3.34, "Voronoi_volume_A3": 18.0, "Bader_charge_e": 0.06}, "top_over_its_two_ends_eV": {"r²SCAN": [2.37, 2.37]}, "top_over_the_lowest_form_eV": {"r²SCAN": 2.37}}], "lowest_route_in_any_direction": {"hops_in_a_repeat": 4, "repeat_A": 2.72, "highest_hop": 2, "migration_barrier_eV": {"r²SCAN": 2.37, "PBEsol": 2.47, "RPBE": 2.26}}}, {"defect": "Se as an interstitial, or on a site beside an interstitial Ir atom", "not_calculated": "The learned potential put this defect's forms, and any routes that it found, over 1 eV above another's."}], "at_the_interface": [{"defect": "Se on a site", "searched": {"PET-MAD": {"starts": 42, "forms": 27}, "r²SCAN": {"forms": 4}}, "forms": [{"form": "A", "Se": {"height_A": -0.75, "neighbours_A": {"Ir": [2.46, 2.5, 2.51, 2.75, 2.87, 3.02, 3.04, 3.06], "O": [3.08]}, "next_atom_beyond_those_A": 3.13, "Voronoi_volume_A3": 17.2, "from_the_nearest_Ir_site_A": 0.45, "Bader_charge_e": 0.06}, "over_the_lowest_form_eV": {"r²SCAN": 0.0}}]}, {"defect": "Se in place of Ir, with one Ir vacancy", "searched": {"PET-MAD": {"starts": 292, "forms": 284, "paths": 318}, "r²SCAN": {"forms": 36, "paths": 15, "further_tops_looked_at": 11}}, "forms": [{"form": "A", "Se": {"height_A": -0.95, "neighbours_A": {"Ir": [2.48, 2.49, 2.64, 2.72, 2.93, 2.99], "O": [3.09]}, "next_atom_beyond_those_A": 3.14, "Voronoi_volume_A3": 18.8, "from_the_nearest_Ir_site_A": 0.38, "Bader_charge_e": -0.0}, "emptiest_Ir_site_before_it_was_emptied": {"height_A": -1.0, "neighbours_A": {"O": [2.06]}, "next_atom_beyond_those_A": 2.62, "Voronoi_volume_A3": 13.9}, "nearest_atom_to_that_site_now_A": 2.04, "Se_to_that_A": 2.3, "over_the_lowest_form_eV": {"r²SCAN": 0.0}}, {"form": "B", "Se": {"height_A": -0.1, "neighbours_A": {"O": [1.81]}, "next_atom_beyond_those_A": 2.35, "Voronoi_volume_A3": 18.6, "from_the_nearest_Ir_site_A": 1.04, "Bader_charge_e": 0.61}, "emptiest_Ir_site_before_it_was_emptied": {"height_A": -0.98, "neighbours_A": {"Ir": [2.61, 2.65, 2.67, 2.69, 2.69, 2.69, 2.71, 2.71, 2.78]}, "next_atom_beyond_those_A": 3.09, "Voronoi_volume_A3": 16.2}, "nearest_atom_to_that_site_now_A": 2.58, "Se_to_that_A": 2.66, "host_atoms_well_off_their_sites": 2, "over_the_lowest_form_eV": {"r²SCAN": 1.13}}, {"form": "C", "Se": {"height_A": -0.18, "neighbours_A": {"O": [1.82]}, "next_atom_beyond_those_A": 2.39, "Voronoi_volume_A3": 18.9, "from_the_nearest_Ir_site_A": 1.12, "Bader_charge_e": 0.54}, "emptiest_Ir_site_before_it_was_emptied": {"height_A": -0.67, "neighbours_A": {"O": [2.12, 2.17]}, "next_atom_beyond_those_A": 2.66, "Voronoi_volume_A3": 13.6}, "nearest_atom_to_that_site_now_A": 1.91, "Se_to_that_A": 1.91, "over_the_lowest_form_eV": {"r²SCAN": 1.36}}, {"form": "D", "Se": {"height_A": -0.92, "neighbours_A": {"Ir": [2.45, 2.47, 2.58, 2.6, 2.75], "O": [2.57]}, "next_atom_beyond_those_A": 3.03, "Voronoi_volume_A3": 16.8, "from_the_nearest_Ir_site_A": 0.41, "Bader_charge_e": 0.11}, "emptiest_Ir_site_before_it_was_emptied": {"height_A": -0.98, "neighbours_A": {"O": [2.3, 2.79], "Ir": [2.63, 2.64, 2.66, 2.68, 2.72, 2.72, 2.72, 2.74, 2.76]}, "next_atom_beyond_those_A": 3.38, "Voronoi_volume_A3": 14.3}, "nearest_atom_to_that_site_now_A": 2.31, "Se_to_that_A": 2.69, "host_atoms_well_off_their_sites": 4, "over_the_lowest_form_eV": {"r²SCAN": 1.37}}, {"form": "E", "Se": {"height_A": -0.13, "neighbours_A": {"Ir": [2.33, 2.43, 2.47, 2.73], "O": [2.62, 2.69, 2.87, 2.91], "Si": [2.82]}, "next_atom_beyond_those_A": 3.09, "Voronoi_volume_A3": 15.9, "from_the_nearest_Ir_site_A": 1.09, "Bader_charge_e": 0.13}, "emptiest_Ir_site_before_it_was_emptied": {"height_A": -0.96, "neighbours_A": {"O": [2.18]}, "next_atom_beyond_those_A": 2.65, "Voronoi_volume_A3": 14.3}, "nearest_atom_to_that_site_now_A": 1.75, "Se_to_that_A": 3.38, "host_atoms_well_off_their_sites": 2, "over_the_lowest_form_eV": {"r²SCAN": 2.07}}], "lowest_form_over_the_lowest_state_of_Se_here_eV": {"RPBE": 0.0}, "main_hops": [{"hop": 1, "between_forms": ["D", "E"], "atoms_that_move_A": [["Ir", 1.71], ["Se", 1.05]], "Se_at_the_top": {"height_A": -0.27, "neighbours_A": {"O": [2.46, 2.82, 3.05], "Ir": [2.48, 2.48, 2.54, 2.68], "Si": [2.94]}, "next_atom_beyond_those_A": 3.12, "Voronoi_volume_A3": 16.8, "Bader_charge_e": 0.13}, "top_over_its_two_ends_eV": {"r²SCAN": [1.04, 0.34]}, "top_over_the_lowest_form_eV": {"r²SCAN": 2.41}}, {"hop": 2, "between_forms": ["one that isn't listed", "one that isn't listed"], "atoms_that_move_A": [["Ir", 2.56], ["O", 0.91], ["O", 0.84]], "Ir_at_the_top": {"height_A": -1.0, "neighbours_A": {"O": [1.92]}, "next_atom_beyond_those_A": 2.43, "Voronoi_volume_A3": 16.5, "Bader_charge_e": 0.45, "moment_muB": 0.26}, "top_over_the_lowest_form_eV": {"r²SCAN": 2.88}}, {"hop": 3, "between_forms": ["C", "B"], "atoms_that_move_A": [["Ir", 2.61]], "Ir_at_the_top": {"height_A": -1.02, "neighbours_A": {"Se": [2.35], "Ir": [2.42, 2.47]}, "next_atom_beyond_those_A": 2.75, "Voronoi_volume_A3": 19.5, "Bader_charge_e": 0.1}, "top_over_its_two_ends_eV": {"r²SCAN": [1.6, 1.82]}, "top_over_the_lowest_form_eV": {"r²SCAN": 2.96}}], "lowest_route_along_[-101]": {"hops_in_a_repeat": 22, "repeat_A": {"[-101]": 6.8, "[1-21]": 7.06}, "highest_hop": 3, "migration_barrier_eV": {"r²SCAN": 2.96, "PBEsol": 3.32, "RPBE": 2.61}}, "lowest_route_along_[1-21]": {"hops_in_a_repeat": 22, "repeat_A": {"[-101]": 6.8, "[1-21]": 7.06}, "highest_hop": 3, "migration_barrier_eV": {"r²SCAN": 2.96, "PBEsol": 3.32, "RPBE": 2.61}}}, {"defect": "Se as an interstitial, or on a site beside an interstitial Ir atom", "searched": {"PET-MAD": {"starts": 318, "forms": 150, "paths": 418}, "r²SCAN": {"forms": 21, "paths": 11, "further_tops_looked_at": 11}}, "forms": [{"form": "A", "Se": {"height_A": 1.02, "neighbours_A": {"O": [1.99, 2.08]}, "next_atom_beyond_those_A": 2.39, "Voronoi_volume_A3": 15.7, "from_the_nearest_Ir_site_A": 2.34, "Bader_charge_e": 0.67}, "host_atoms_well_off_their_sites": 3, "over_the_lowest_form_eV": {"r²SCAN": 0.0}}, {"form": "B", "Se": {"height_A": 1.03, "neighbours_A": {"O": [2.0, 2.06], "Ir": [2.4, 2.44]}, "next_atom_beyond_those_A": 2.86, "Voronoi_volume_A3": 15.6, "from_the_nearest_Ir_site_A": 2.36, "Bader_charge_e": 0.66}, "host_atoms_well_off_their_sites": 2, "over_the_lowest_form_eV": {"r²SCAN": 0.05}}, {"form": "C", "Se": {"height_A": 1.03, "neighbours_A": {"O": [2.0, 2.05], "Ir": [2.4, 2.44]}, "next_atom_beyond_those_A": 2.95, "Voronoi_volume_A3": 15.6, "from_the_nearest_Ir_site_A": 2.38, "Bader_charge_e": 0.64}, "host_atoms_well_off_their_sites": 2, "over_the_lowest_form_eV": {"r²SCAN": 0.07}}, {"form": "D", "Se": {"height_A": 1.02, "neighbours_A": {"O": [1.99, 2.17], "Ir": [2.35, 2.47]}, "next_atom_beyond_those_A": 2.67, "Voronoi_volume_A3": 15.1, "from_the_nearest_Ir_site_A": 2.38, "Bader_charge_e": 0.66}, "host_atoms_well_off_their_sites": 2, "over_the_lowest_form_eV": {"r²SCAN": 0.61}}, {"form": "E", "Se": {"height_A": 0.66, "neighbours_A": {"Ir": [2.21, 2.37, 2.48], "O": [2.45, 2.63, 2.66, 2.72, 2.83, 2.85], "Si": [2.75]}, "next_atom_beyond_those_A": 3.05, "Voronoi_volume_A3": 13.4, "from_the_nearest_Ir_site_A": 1.99, "Bader_charge_e": 0.3}, "over_the_lowest_form_eV": {"r²SCAN": 2.01}}], "lowest_form_over_the_lowest_state_of_Se_here_eV": {"r²SCAN": 0.0, "PBEsol": 0.0, "RPBE": 0.22}, "main_hops": [{"hop": 1, "between_forms": ["one that isn't listed", "one that isn't listed"], "atoms_that_move_A": [["Se", 3.38], ["O", 1.48], ["O", 1.1], ["O", 0.96], ["O", 0.95], ["O", 0.85]], "Se_at_the_top": {"height_A": 0.66, "neighbours_A": {"Ir": [2.25, 2.28], "O": [2.46, 2.47, 2.54]}, "next_atom_beyond_those_A": 2.82, "Voronoi_volume_A3": 14.0, "Bader_charge_e": 0.42}, "top_over_the_lowest_form_eV": {"r²SCAN": 2.25}}, {"hop": 2, "between_forms": ["E", "D"], "atoms_that_move_A": [["Se", 2.76], ["O", 1.01], ["O", 0.85], ["O", 0.82]], "Se_at_the_top": {"height_A": 0.71, "neighbours_A": {"Ir": [2.21, 2.33, 2.82], "O": [2.31, 2.43, 2.59]}, "next_atom_beyond_those_A": 2.83, "Voronoi_volume_A3": 13.5, "Bader_charge_e": 0.47}, "top_over_its_two_ends_eV": {"r²SCAN": [0.24, 1.65]}, "top_over_the_lowest_form_eV": {"r²SCAN": 2.26}}], "lowest_route_along_[-101]": {"hops_in_a_repeat": 9, "repeat_A": {"[-101]": 6.8, "[1-21]": 7.06}, "highest_hop": 2, "migration_barrier_eV": {"r²SCAN": 2.26, "PBEsol": 2.08, "RPBE": 2.09}}, "lowest_route_along_[1-21]": {"hops_in_a_repeat": 9, "repeat_A": {"[-101]": 6.8, "[1-21]": 7.06}, "highest_hop": 2, "migration_barrier_eV": {"r²SCAN": 2.26, "PBEsol": 2.08, "RPBE": 2.09}}}], "result": {"in the perfect crystal": {"carried_in_r²SCAN_by": "Se in place of Ir, with one Ir vacancy", "activation_energy_eV": {"r²SCAN": 3.12, "PBEsol": 3.58, "RPBE": 3.07}}, "along [-101]": {"carried_in_r²SCAN_by": "Se as an interstitial, or on a site beside an interstitial Ir atom", "activation_energy_eV": {"r²SCAN": 2.26, "PBEsol": 2.08, "RPBE": 2.31}}, "along [1-21]": {"carried_in_r²SCAN_by": "Se as an interstitial, or on a site beside an interstitial Ir atom", "activation_energy_eV": {"r²SCAN": 2.26, "PBEsol": 2.08, "RPBE": 2.31}}, "segregation_energy_eV_negative_if_bound": {"r²SCAN": -3.36, "PBEsol": -3.13, "RPBE": -3.05}, "easiest_top_over_the_lowest_state_in_the_perfect_crystal_eV": {"r²SCAN": -1.1, "PBEsol": -1.05, "RPBE": -0.74}, "easiest_direction_less_the_perfect_crystal_eV": {"r²SCAN": -0.87, "PBEsol": -1.5, "RPBE": -0.76}, "agreement": "The methods agree on the sign. In r²SCAN, PBEsol and RPBE the activation energy is lower along the interface. They span 0.74 eV, or 49% of the largest.", "with_the_segregation_energy_counted": {"about": "That difference plus the segregation energy is the change in the activation energy of the flux of Se, while it's dilute and in equilibrium with the perfect crystal. A strongly bound one soon fills its sites, and then gains less.", "easiest_direction_less_the_perfect_crystal_eV": {"r²SCAN": -4.22, "PBEsol": -4.63, "RPBE": -3.81}, "agreement": "The methods agree on the sign. In r²SCAN, PBEsol and RPBE that flux has a lower activation energy along the interface. They span 0.82 eV, or 18% of the largest."}, "log10_rates": {"about": "The common logarithm of (kT/h) exp(−E/kT), per second, with that activation energy as E. The prefactor is assumed, and entropies and correlation are left out, so it may be off by a few powers of ten.", "at_100_C": {"easiest direction": {"r²SCAN": -17.6, "PBEsol": -15.2, "RPBE": -18.3, "spread": 3.1}, "perfect crystal": {"r²SCAN": -29.2, "PBEsol": -35.5, "RPBE": -28.6, "spread": 6.9}}, "at_400_C": {"easiest direction": {"r²SCAN": -3.8, "PBEsol": -2.4, "RPBE": -4.1, "spread": 1.7}, "perfect crystal": {"r²SCAN": -10.2, "PBEsol": -13.7, "RPBE": -9.8, "spread": 3.9}}}}, "structures": {"of": "Se as an interstitial, or on a site beside an interstitial Ir atom, at the interface, relaxed in r²SCAN", "cell_A": [[9.5154, 2.3545, 0.0], [-6.7967, 7.0634, 0.0], [0.8996, 0.0481, 23.8872]], "interface_at_z_A": 11.94, "symbols": "Si Si Si Si O O O O O O O O Ir Ir Ir Ir Ir Ir Ir Ir Ir Ir Ir Ir Ir O O O O O O O O Si Si Si Si O O O O O O O O Si Si Si Si O O O O O O O O Si Si Si Si O O O O O O O O Si Si Si Si O O O O O O O O Ir Ir Ir Ir Ir Ir Ir Ir Ir Ir Ir Ir Ir Ir Ir Ir Ir Ir Ir Ir Ir Ir Ir Ir Ir Ir Ir Ir Ir Ir Ir Ir Ir Ir Ir Ir Ir Ir Ir Ir Ir Ir Ir Ir Ir Ir Ir Ir Ir Ir Ir Ir Ir Ir Ir Ir Ir Ir Ir Ir Ir Ir Ir Ir Ir Se", "lowest_form_A": [[6.92, 3.02, 21.11], [3.66, 5.94, 20.97], [1.98, 1.24, 21.06], [-1.11, 5.53, 21.12], [6.95, 1.86, 22.28], [3.87, 4.54, 21.79], [-5.1, 6.9, 21.82], [-1.07, 4.18, 21.99], [-1.36, 6.79, 22.16], [1.69, 2.42, 22.22], [2.85, 6.95, 21.95], [6.92, 4.42, 21.89], [-5.23, 6.78, 23.82], [-0.68, 2.0, 0.01], [-2.09, 4.31, 0.05], [-2.53, 6.75, 23.87], [1.99, 2.03, 0.01], [0.62, 4.4, 0.06], [-0.79, 6.67, 0.04], [4.71, 2.02, 0.02], [4.2, 4.46, 23.78], [2.86, 6.81, 23.87], [7.37, 2.01, 0.01], [6.94, 4.45, 23.86], [4.71, 6.74, 0.04], [-2.08, 7.67, 13.02], [1.94, 5.09, 12.92], [-0.52, 0.28, 12.94], [6.8, 5.28, 13.08], [0.61, 7.38, 13.0], [3.49, 2.92, 12.96], [5.71, 7.63, 12.89], [0.02, 2.89, 12.96], [1.1, 6.1, 13.86], [4.46, 1.98, 13.86], [6.03, 6.4, 13.94], [-0.2, 1.6, 13.9], [5.79, 2.82, 14.3], [2.12, 6.59, 15.03], [1.22, 1.43, 14.61], [-2.68, 4.86, 15.06], [-0.11, 5.29, 14.56], [3.76, 1.58, 15.26], [4.64, 5.92, 14.61], [8.22, 3.68, 15.05], [6.78, 3.11, 15.55], [3.45, 5.99, 15.72], [2.27, 1.3, 15.81], [-1.23, 5.13, 15.7], [6.85, 1.75, 16.43], [3.18, 4.51, 16.31], [-4.62, 6.86, 16.37], [-1.04, 3.81, 16.62], [-1.23, 6.47, 16.6], [1.89, 2.33, 16.98], [3.77, 6.97, 16.95], [6.38, 4.34, 16.54], [-0.55, 7.68, 17.41], [2.49, 3.71, 17.54], [4.09, 8.44, 17.52], [7.39, 5.27, 17.43], [-1.74, 8.25, 18.34], [1.27, 4.56, 18.18], [2.77, 9.25, 17.98], [6.37, 6.18, 18.28], [0.7, 7.13, 18.28], [3.6, 3.37, 18.67], [-4.49, 5.99, 18.83], [-1.23, 2.06, 18.43], [1.25, 5.87, 19.13], [4.42, 2.2, 19.42], [-3.56, 4.84, 19.45], [9.17, 3.27, 19.12], [5.63, 2.9, 20.19], [2.8, 6.02, 19.6], [0.96, 1.52, 19.84], [-2.24, 5.56, 20.0], [0.33, 5.7, 20.42], [3.47, 1.42, 20.48], [5.16, 6.45, 20.63], [8.23, 2.63, 20.26], [-4.82, 5.97, 2.13], [0.61, 1.23, 2.19], [-0.75, 3.58, 2.2], [-2.12, 5.93, 2.2], [3.33, 1.25, 2.13], [1.99, 3.6, 2.18], [0.62, 5.97, 2.12], [-0.75, 8.3, 2.22], [4.68, 3.61, 2.11], [3.32, 5.96, 2.15], [1.98, 8.32, 2.11], [7.41, 3.6, 2.11], [6.03, 5.94, 2.17], [-3.48, 5.17, 4.38], [-4.85, 7.5, 4.36], [0.6, 2.8, 4.39], [-0.76, 5.15, 4.38], [-2.12, 7.51, 4.4], [3.31, 2.8, 4.36], [1.96, 5.16, 4.37], [0.6, 7.51, 4.36], [6.03, 2.79, 4.39], [4.67, 5.15, 4.38], [3.31, 7.5, 4.39], [8.75, 2.8, 4.36], [-2.12, 2.8, 4.36], [-2.14, 4.36, 6.6], [-3.49, 6.72, 6.61], [1.94, 2.01, 6.61], [0.58, 4.37, 6.6], [-0.77, 6.73, 6.59], [4.66, 2.02, 6.6], [3.3, 4.35, 6.58], [1.94, 6.71, 6.6], [7.38, 2.02, 6.59], [6.01, 4.37, 6.58], [4.66, 6.72, 6.6], [-6.22, 6.72, 6.58], [-0.78, 2.02, 6.61], [-0.8, 3.57, 8.83], [-2.15, 5.96, 8.81], [3.29, 1.24, 8.85], [1.91, 3.57, 8.87], [0.57, 5.94, 8.82], [-0.79, 8.27, 8.85], [4.62, 3.57, 8.79], [3.26, 5.91, 8.8], [1.9, 8.29, 8.8], [7.36, 3.59, 8.81], [6.01, 5.95, 8.78], [-4.89, 5.95, 8.76], [0.56, 1.24, 8.81], [0.49, 2.8, 11.03], [-0.82, 5.16, 10.93], [-2.13, 7.53, 11.05], [3.3, 2.8, 11.01], [1.93, 5.15, 10.99], [0.57, 7.49, 11.03], [6.01, 2.83, 10.93], [4.64, 5.15, 10.91], [3.3, 7.49, 10.94], [8.7, 2.8, 10.95], [-2.24, 2.82, 11.05], [-3.5, 5.15, 10.91], [1.92, 0.42, 10.98], [1.24, -0.84, 12.96]], "top_of_the_easiest_route_A": [[6.92, 3.02, 21.11], [3.66, 5.94, 20.97], [1.98, 1.24, 21.06], [-1.11, 5.53, 21.12], [6.95, 1.86, 22.28], [3.87, 4.54, 21.79], [-5.1, 6.9, 21.82], [-1.07, 4.18, 21.99], [-1.36, 6.79, 22.16], [1.69, 2.42, 22.22], [2.85, 6.95, 21.95], [6.92, 4.42, 21.89], [-5.23, 6.78, 23.82], [-0.68, 2.0, 0.01], [-2.09, 4.31, 0.05], [-2.53, 6.75, 23.87], [1.99, 2.03, 0.01], [0.62, 4.4, 0.06], [-0.79, 6.67, 0.04], [4.71, 2.02, 0.02], [4.2, 4.46, 23.78], [2.86, 6.81, 23.87], [7.37, 2.01, 0.01], [6.94, 4.45, 23.86], [4.71, 6.74, 0.04], [-2.02, 7.69, 13.06], [1.99, 5.16, 12.95], [0.48, 0.34, 12.81], [6.0, 5.28, 12.8], [0.73, 7.45, 13.03], [3.42, 2.87, 13.02], [4.85, 7.61, 12.71], [-0.26, 2.83, 12.96], [1.06, 6.1, 13.87], [4.37, 1.94, 13.93], [5.53, 6.54, 13.76], [0.01, 1.53, 13.88], [5.64, 2.84, 14.54], [1.89, 6.49, 15.2], [1.23, 1.84, 14.83], [-2.82, 4.94, 14.57], [-0.28, 5.33, 14.31], [3.72, 1.42, 15.32], [4.46, 5.96, 14.8], [8.29, 3.37, 14.88], [6.86, 2.99, 15.62], [3.26, 5.95, 15.87], [2.24, 1.25, 15.91], [-1.45, 5.17, 15.4], [6.9, 1.6, 16.42], [3.06, 4.45, 16.42], [-4.85, 6.77, 16.24], [-1.25, 3.84, 16.32], [-1.39, 6.44, 16.41], [2.03, 2.13, 17.24], [3.56, 6.94, 17.1], [6.54, 4.22, 16.6], [-0.63, 7.54, 17.33], [2.5, 3.6, 17.68], [3.98, 8.43, 17.53], [7.42, 5.33, 17.38], [-1.76, 8.17, 18.3], [1.24, 4.37, 18.33], [2.72, 9.32, 18.0], [6.36, 6.22, 18.2], [0.59, 6.89, 18.18], [3.69, 3.37, 18.74], [-4.49, 6.02, 18.75], [-1.07, 2.27, 18.39], [1.23, 5.77, 19.14], [4.44, 2.12, 19.42], [-3.57, 4.86, 19.39], [9.18, 3.39, 19.1], [5.65, 2.8, 20.2], [2.76, 5.98, 19.61], [0.98, 1.57, 19.85], [-2.24, 5.54, 19.98], [0.34, 5.72, 20.47], [3.47, 1.36, 20.46], [5.14, 6.46, 20.56], [8.22, 2.74, 20.21], [-4.82, 5.97, 2.13], [0.62, 1.23, 2.19], [-0.74, 3.58, 2.19], [-2.11, 5.93, 2.2], [3.33, 1.25, 2.13], [2.0, 3.61, 2.17], [0.62, 5.96, 2.12], [-0.74, 8.3, 2.22], [4.68, 3.61, 2.12], [3.32, 5.96, 2.15], [1.98, 8.32, 2.12], [7.42, 3.61, 2.12], [6.03, 5.94, 2.17], [-3.47, 5.17, 4.38], [-4.84, 7.5, 4.36], [0.61, 2.8, 4.39], [-0.76, 5.15, 4.37], [-2.11, 7.51, 4.4], [3.32, 2.8, 4.37], [1.97, 5.16, 4.37], [0.61, 7.51, 4.36], [6.04, 2.8, 4.38], [4.68, 5.15, 4.38], [3.33, 7.51, 4.39], [8.76, 2.8, 4.37], [-2.12, 2.8, 4.36], [-2.12, 4.36, 6.61], [-3.47, 6.73, 6.62], [1.97, 2.02, 6.6], [0.6, 4.37, 6.59], [-0.75, 6.72, 6.57], [4.68, 2.02, 6.6], [3.3, 4.38, 6.57], [1.96, 6.72, 6.6], [7.4, 2.02, 6.61], [6.03, 4.37, 6.59], [4.68, 6.73, 6.61], [-6.2, 6.73, 6.59], [-0.75, 2.02, 6.61], [-0.8, 3.57, 8.83], [-2.13, 5.95, 8.83], [3.3, 1.23, 8.87], [1.93, 3.57, 8.87], [0.6, 5.93, 8.81], [-0.77, 8.24, 8.79], [4.62, 3.59, 8.77], [3.3, 5.9, 8.85], [1.96, 8.28, 8.83], [7.41, 3.58, 8.79], [6.03, 5.95, 8.79], [-4.85, 5.96, 8.76], [0.6, 1.25, 8.78], [0.49, 2.85, 11.03], [-0.82, 5.17, 10.94], [-2.14, 7.51, 11.07], [3.31, 2.82, 11.04], [1.95, 5.14, 11.0], [0.61, 7.43, 10.99], [4.7, 5.14, 10.96], [3.38, 7.48, 10.96], [8.84, 2.76, 11.04], [-2.19, 2.91, 11.05], [-3.52, 5.25, 10.95], [1.91, 0.52, 10.98], [5.92, 2.77, 10.84], [7.17, 2.64, 12.66]]}, "notes_on_the_results": {"doubts": ["For Se as an interstitial, or on a site beside an interstitial Ir atom, at the interface: in this narrow cell it can travel through its periodic image, by a closed row of displaced atoms or by leaving a part of itself behind, which is no lone defect's route. Such forms, and the hops whose proposed paths do so, were set aside. "]}, "run_times": ["search for forms and paths on the learned potential PET-MAD, 43 runs (107 to 147 atoms): 2 to 4,174 s each on 8 vCPUs (AMD EPYC, AMD EPYC 9755, Intel Xeon).", "search for forms and paths on the learned potential PET-MAD, 3 runs (145 to 147 atoms): 1,084 to 9,547 s each on 16 vCPUs (AMD EPYC).", "force constants on the learned potential PET-MAD, from which DFT's optimiser starts, 33 runs (145 to 147 atoms): 42 to 446 s each on 8 vCPUs (AMD EPYC, AMD EPYC 9755, Intel Xeon).", "r²SCAN relaxations of forms, paths and saddles in the DFT code, 47 runs (145 to 147 atoms): 11 to 437 s each on one H100.", "r²SCAN single point, with a search for lower electronic states, in the DFT code, 20 runs (107 to 147 atoms): 42 to 80 s each on one H100.", "PBEsol stresses of the perfect crystal, for its lattice, in the DFT code (1 atoms): 5 s on 16 vCPUs (AMD EPYC).", "PBEsol single point, with a search for lower electronic states, in the DFT code, 10 runs (107 to 147 atoms): 24 to 35 s each on one H100.", "RPBE stresses of the perfect crystal, for its lattice, in the DFT code (1 atoms): 5 s on 16 vCPUs (AMD EPYC).", "RPBE single point, with a search for lower electronic states, in the DFT code, 10 runs (107 to 147 atoms): 25 to 31 s each on one H100.", "r²SCAN single point, with a search for lower electronic states, in the DFT code, 2 runs (108 to 146 atoms): 48 to 49 s each on one H200.", "PBEsol single point, with a search for lower electronic states, in the DFT code, 2 runs (108 to 146 atoms): 22 s each on one H200.", "RPBE single point, with a search for lower electronic states, in the DFT code, 2 runs (108 to 146 atoms): 22 to 29 s each on one H200.", "r²SCAN relaxations of forms, paths and saddles in the DFT code, 4 runs (107 to 108 atoms): 460 to 2,091 s each on 8 vCPUs (AMD EPYC 9755)."]}